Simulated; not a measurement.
{"formula": "Ga3AsS3", "space_group": "Cm", "property": "quasiparticle band gap", "method": {"name": "G₀W₀ from r²SCAN, without phonons or spin–orbit coupling, but for the values that name the coupling", "program": "dft", "known_error": "In our tests on 44 semiconductors without heavy atoms, none an oxide, G₀W₀ from r²SCAN missed the measured band gap by 0.15 eV on average, and was more often too wide."}, "notes": ["For the gap with spin–orbit coupling, each band edge is moved as the coupling moves it in r²SCAN.", "The DFT code gives the quasiparticle levels, and our own scripts extrapolate them in plane waves and k-points and interpolate them onto a denser mesh of k-points.", "Coordinates of k are in the reciprocal axes of the conventional cell."], "values": {"band_gap_eV": 2.11, "gap_type": "indirect", "valence_top_at": "zone-boundary point k = (1, 0, 0)", "conduction_bottom_at": "Γ", "least_direct_gap_eV": 2.26, "least_direct_gap_at": "Γ", "numerical_error_eV": 0.05, "quasiparticle_weight_at_valence_top": 0.77, "quasiparticle_weight_at_conduction_bottom": 0.8, "gap_between_the_same_states_in_r²SCAN_eV": 1.22, "gap_between_the_same_states_with_bare_exchange_eV": 7.6, "band_gap_with_spin_orbit_eV": 2.11, "least_direct_gap_with_spin_orbit_eV": 2.26}, "structure": {"cell": {"a": 12.757, "b": 3.783, "c": 6.638, "beta": 99.28}, "sites": [["Ga", "2a", 0, 0, 0], ["Ga", "2a", 0.2238, 0, 0.7624], ["Ga", "2a", 0.4926, 0, 0.4969], ["As", "2a", 0.418, 0, 0.8096], ["S", "2a", 0.1756, 0, 0.0666], ["S", "2a", 0.6749, 0, 0.5527], ["S", "2a", 0.9311, 0, 0.3077]], "relaxed_in": "r²SCAN", "starting_structure": "a calculated one, made by putting other elements into a structure from the Materials Project or the Crystallography Open Database and relaxing it with the learned potential PET-OMat"}, "ground_state": {"method": "r²SCAN", "program": "dft", "energy_above_hull_meV_per_atom": 22, "band_gap_eV": 1.22, "magnetic_order": "none"}, "notes_on_the_results": {"notes": ["On 96 k-points, with the screening and the empty bands cut off at 100 eV, G₀W₀'s gap is an unconverged 2.10 eV. Extrapolating the mesh, from 48 and 96 points, changes that by +0.01 eV. Extrapolating the basis, by runs with harder PAW files and cutoffs of up to 260 eV on a coarser mesh, and by a remainder that is fitted to higher cutoffs in small cells, changes it by 0.00 eV. The numerical error is about ±0.05 eV, mostly from the basis.", "Spin–orbit coupling changes r²SCAN's gap by under 0.02 eV."]}, "run_times": {"this_property": ["G₀W₀@r²SCAN quasiparticle energies with their ground state, 2 runs (7 atoms, 395 bands, 100 eV screening cutoff): 30 s (48 k-points) and 88 s (96 k-points) on 16 vCPUs (Intel Xeon).", "G₀W₀@r²SCAN quasiparticle energies with their ground state, 4 runs (7 atoms, 4 k-points): from 7 s (395 bands, 100 eV screening cutoff) to 51 s (1,553 bands, 260 eV screening cutoff) on 4 vCPUs (Intel Xeon), summing to 97 s.", "r²SCAN single point with band energies (7 atoms, 72 k-points, bands at 24 k-points): 12 s on 4 vCPUs (Intel Xeon).", "r²SCAN+SOC single point with band energies (7 atoms, 72 k-points, with a search for the band edges over many further k-points): 11 s on 16 vCPUs (Intel Xeon).", "Together these used 42 vCPU-minutes."]}}